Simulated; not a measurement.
{"formula": "Ba2Ag2Ga", "space_group": "C2/m", "property": "Bader charges", "method": {"name": "r²SCAN, with Bader's analysis of the density", "program": "our DFT code", "known_error": "In our tests on over 100 crystals, our DFT code's and VASP's mean charges of an element differed by 0.01 e in the median, and by about 0.3 e at most, in perchlorates, where our DFT code's match a calculation with all the electrons."}, "notes": ["Sites are numbered by element in the order of the structure's list, and are given only where an element's atoms differ by 0.05 e or more.", "A Bader charge is not an oxidation state: in a salt it's usually smaller, and in an alloy it also counts how the atoms share the space.", "Our own script averages the atoms' charges, and gives any maximum of the density on a bond between two like atoms of a non-metal or metalloid to those atoms.", "Electrons between the atoms, as in an electride, count as an atom's unless the density has a maximum there."], "caution": "The crystal's structure or ground state is in some doubt; see the notes after the results.", "values": {"mean_charges_e": {"Ba": 1.18, "Ag": -0.87, "Ga": -0.61}, "charges_of_unlike_sites_e": {"Ba1": 1.13, "Ba2": 1.23, "Ag1": -0.74, "Ag2": -1.01}, "mean_basin_volumes_Å3": {"Ba": 31.9, "Ag": 34.3, "Ga": 29.8}}, "structure": {"cell": {"a": 12.245, "b": 4.725, "c": 12.432, "beta": 115.52}, "sites": [["Ba", "4i", 0.0954, 0, 0.3916], ["Ba", "4i", 0.2993, 0, 0.8617], ["Ag", "4i", 0.0406, 0, 0.9096], ["Ag", "4i", 0.394, 0, 0.3808], ["Ga", "4i", 0.433, 0, 0.1774]], "relaxed_in": "r²SCAN", "starting_structure": "a calculated one from the Alexandria database"}, "ground_state": {"method": "r²SCAN", "program": "our DFT code", "energy_above_hull_meV_per_atom": 66, "magnetic_order": "ferromagnetic", "kind_of_order_is_decided_in_this_method": false}, "notes_on_the_results": {"notes": ["The remaining notes are on the crystal's structure and ground state.", "The magnetic order is undecided, since a rougher run with opposed spins, which are slight within the atomic spheres, ended near or below parallel spins and wasn't followed up. DFT often gives a metal weak moments that the real one lacks, so this one's may not be real."]}, "run_times": {"this_property": ["Our DFT code, r²SCAN single point with Bader charges (10 atoms, 288 k-points, spin-polarised): 82 s on 16 vCPUs (AMD EPYC)."]}}